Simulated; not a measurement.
{"formula": "BaSi6N8", "space_group": "Imm2", "property": "band gap", "method": {"name": "HSE06, without phonons or spin–orbit coupling, but for the values that name the coupling", "program": "dft"}, "notes": ["HSE06's band edges were sought on its k-mesh, at points where the ground state's bands lie at or near their edges, and where its own levels pointed to a narrower gap. So a place that symmetry doesn't fix is usually taken from those bands, and is only rough.", "Coordinates of k are in the reciprocal axes of the conventional cell."], "values": {"band_gap_eV": 4.52, "gap_type": "indirect", "valence_top_at": "zone-boundary point k = (0.5, 0, 0.5)", "conduction_bottom_at": "near k = (0, 1, 0.17)", "least_direct_gap_eV": 4.94, "least_direct_gap_at": "zone-boundary point k = (0.5, 0, 0.5)", "band_gap_with_spin_orbit_eV": 4.52}, "structure": {"cell": {"a": 7.938, "b": 9.357, "c": 4.841}, "sites": [["Ba", "2a", 0, 0, 0], ["Si", "4d", 0, 0.3715, 0.4835], ["Si", "8e", 0.2011, 0.3391, 0.9884], ["N", "4c", 0.2154, 0, 0.5445], ["N", "4d", 0, 0.3176, 0.1386], ["N", "8e", 0.1794, 0.2982, 0.6371]], "relaxed_in": "r²SCAN", "starting_structure": "a calculated one from the Materials Project"}, "ground_state": {"method": "r²SCAN", "program": "dft", "energy_above_hull_meV_per_atom": 0, "band_gap_eV": 3.78, "magnetic_order": "none"}, "notes_on_the_results": {"notes": ["Spin–orbit coupling doesn't change the gap in r²SCAN on this structure, and so is taken not to change HSE06's."], "on_the_method": {"known_error": "In our tests on crystals other than halides to which it gave 4 to 6 eV, HSE06 missed 14 measured band gaps by 0.4 eV on average, nearly always too narrow, and 28 edges of absorption by as much, either way."}}, "run_times": {"this_property": ["HSE06 single point with band energies (15 atoms, 32 k-points, bands at 2 k-points): 56 s on 16 vCPUs (Intel Xeon).", "r²SCAN+SOC single point with band energies (15 atoms, 45 k-points, with a search for the band edges): 59 s on 16 vCPUs (AMD EPYC).", "Together these used 31 vCPU-minutes.", "Of these, the runs added for a study of the band edges with spin–orbit coupling used 16 vCPU-minutes."]}}